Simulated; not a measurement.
{"formula": "Mg2Ru5B4", "space_group": "Pbam", "property": "Mössbauer parameters", "of": {"nucleus": "99Ru"}, "method": {"name": "r²SCAN", "program": "dft", "known_error": "In our tests its isomer shifts missed 11 measured ones by 0.06 mm/s on average, of a range of 1.9."}, "notes": ["The parameters are for atoms at rest. Velocities are for the γ ray of 89.4 keV. The coupling is eQVzz, for the excited level's tabulated quadrupole moment Q of +231 mb (Stone, IAEA, INDC(NDS)-0833, 2021). A site's number counts its element's sites in the structure's order.", "The isomer shift is against Ru metal, from the density at the nucleus by a straight line that is fitted to the measured shifts of 11 sites. Four of those are complex ions, which we calculated in salts of our own choice. We haven't compared this nucleus's calculated couplings with measured ones.", "Where the asymmetry is near 1, the signs and Vzz's axis say little."], "caution": "Some of these results are doubtful; see the notes after them.", "structure": {"cell": {"a": 8.358, "b": 9.993, "c": 2.947}, "sites": [["Mg", "4g", 0.1472, 0.1849, 0], ["Ru", "2b", 0, 0, 0.5], ["Ru", "4h", 0.1056, 0.7376, 0.5], ["Ru", "4h", 0.1554, 0.4521, 0.5], ["B", "4g", 0.0399, 0.5892, 0], ["B", "4g", 0.148, 0.8974, 0]], "relaxed_in": "r²SCAN", "starting_structure": "a measured one from the Crystallography Open Database"}, "values": {"sites": {"Ru1": {"isomer_shift_mm_per_s": -0.26, "quadrupole_coupling_mm_per_s": 0.72, "Vzz_1e21_V_per_m2": 9.26, "asymmetry": 0.41, "Vzz_axis": "at 74° to its shortest bond (to B)"}, "Ru2": {"isomer_shift_mm_per_s": -0.27, "quadrupole_coupling_mm_per_s": 0.51, "Vzz_1e21_V_per_m2": 6.53, "asymmetry": 0.99}, "Ru3": {"isomer_shift_mm_per_s": -0.37, "quadrupole_coupling_mm_per_s": -0.35, "Vzz_1e21_V_per_m2": -4.5, "asymmetry": 0.12, "Vzz_axis": "along c"}}, "mean_isomer_shift_mm_per_s": -0.31}, "ground_state": {"method": "r²SCAN", "program": "dft", "energy_above_hull_meV_per_atom": 0, "magnetic_order": "none"}, "notes_on_the_results": {"notes": ["At Ru2 the asymmetry is so near 1 that the quadrupole coupling and Vzz have no sign.", "By Löwdin's projections, Ru1's d orbitals hold 7.50 electrons, and dxy + dx²−y² − (dxz + dyz)/2 − dz² is −0.37, with z along the axis of Vzz; Ru2's d orbitals hold 7.53 electrons, and dxy + dx²−y² − (dxz + dyz)/2 − dz² is −0.47, with z along the axis of Vzz; Ru3's d orbitals hold 7.23 electrons, and dxy + dx²−y² − (dxz + dyz)/2 − dz² is +0.02, with z along the axis of Vzz. These counts move charge from anions to cations, so they compare only between sites with like neighbours, and to about 0.03 electron. A positive imbalance makes Vzz more positive, but uneven p orbitals, which aren't counted, often outweigh it."]}, "run_times": {"this_property": ["r²SCAN single point with electric field gradients, 2 runs (22 atoms): 14 s (390 k-points) and 21 s (780 k-points) on 16 vCPUs (AMD EPYC).", "r²SCAN single point (22 atoms, 390 k-points): 23 s on 16 vCPUs (AMD EPYC).", "Together these used 15 vCPU-minutes."]}}